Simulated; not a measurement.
{"material": "amorphous Sr₀.₆Si₀.₄O₁.₄ on GaN", "family": "amorphous insulators on GaN and silicon carbide", "design": {"channel": "GaN", "host": "Sr", "guest": "Si", "share": 0.4, "nitrogen": 0}, "what": "one cell of amorphous Sr₀.₆Si₀.₄O₁.₄", "formula": "Sr27O63Si18", "method": "Quenched from the melt with the learned potential PET-MAD, which also gave the vibrations, and relaxed with its cell in r²SCAN (our DFT code). The gap with vibrations is from one snapshot, so its difference from the gap at rest is noisy. A gap is at Γ. It passes over one filled level for every 20 anions, and up to as many empty ones that are spread over fewer than ten atoms. The optical permittivity is from r²SCAN in VASP.", "check_against_measurements": {"summary": "Barriers for holes were compared with 18 photoemission values from three groups, mostly of simple oxides on GaN. A change of insulator within one group's values was 0.63 eV off, against 1.03 eV for predicting no change, but among the metal oxides alone it was hardly better than predicting no change. Barriers for electrons failed the same check (1.6 eV off, no better than no change), and oxynitrides, the interface's own dipole and the other properties are unchecked.", "properties": {"barrier for holes": {"bar": "missed, with an error in a change of 0.63 eV, where 0.5 was allowed and predicting no change gives 1.03", "least_change_taken_as_resolved": "0.65 eV"}}, "failed": {"barrier for electrons": "an error in a change of 1.63 eV, against a bar of 0.50 and 1.60 for predicting no change"}}, "known_limit": "Against 12 measured cases on GaN and SiC, ten of this method's conduction edges were within about 0.8 eV, as often high as low. MgO's was about 3 eV too low, and that of an oxide of Al and Ti 1.5 eV too high. So a change in the barrier for electrons between insulators was no better than predicting none.", "caveats": ["By our own rule, a cell is partly crystallised if its cations' strongest Bragg peak is over half a perfect crystal's. Glassy ones have 0.15 to 0.4 of it, and some lie between.", "The hybrid's gaps of these glasses can miss those of real films by about 2 eV either way. Silica's is 9.9 eV against a measured 8.9 (Afanas'ev and Stesmans, 2000), and MgO's barriers on GaN are 2.3 eV for holes and 0.1 for electrons, against a measured 1.2 and 2.8 (Supardan and colleagues, 2019)."], "quench_ps": 13.8, "partly_crystallised": false, "density_g_cm3": 3.741, "optical_permittivity_zz": 2.708, "gap_ev": {"r2scan": 3.67, "hse06": 4.646, "dielectric_dependent_pbe0": 6.484, "dielectric_dependent_pbe0_with_vibrations": 6.351}, "cations": {"Si": {"anions_around": 4.0, "median_bond_angstrom": 1.632}, "Sr": {"anions_around": 6.333, "median_bond_angstrom": 2.539}}, "largest_force_left_ev_angstrom": 0.034, "structure_from_learned_potential": {"lattice_angstrom": [[12.018, 0.0, 0.0], [0.0, 12.018, 0.0], [0.0, 0.0, 12.018]], "sites_fractional": [["O", 0.2588, 0.5838, 0.7736], ["O", 0.3366, 0.5019, 0.3061], ["Si", 0.6777, 0.7848, 0.8029], ["O", 0.2973, 0.0161, 0.8229], ["O", 0.6534, 0.47, 0.0654], ["Sr", 0.6358, 0.671, 0.0978], ["O", 0.0039, 0.2822, 0.9434], ["Sr", 0.3533, 0.3194, 0.8174], ["O", 0.466, 0.3295, 0.3592], ["Sr", 0.5281, 0.9768, 0.9534], ["O", 0.7654, 0.1421, 0.4794], ["Sr", 0.9135, 0.7084, 0.8829], ["O", 0.3135, 0.4258, 0.6409], ["Sr", 0.8476, 0.5899, 0.3397], ["O", 0.8131, 0.1087, 0.2619], ["Sr", 0.1021, 0.0949, 0.4882], ["O", 0.0357, 0.3715, 0.6544], ["Sr", 0.2541, 0.5271, 0.1171], ["Sr", 0.8596, 0.218, 0.0957], ["O", 0.1821, 0.1697, 0.9302], ["O", 0.4739, 0.0819, 0.4717], ["O", 0.6448, 0.0763, 0.8195], ["Sr", 0.0622, 0.4634, 0.8526], ["Si", 0.2134, 0.7021, 0.8284], ["Sr", 0.496, 0.9059, 0.2491], ["Si", 0.2894, 0.0848, 0.9417], ["O", 0.7657, 0.8604, 0.8772], ["O", 0.5379, 0.4117, 0.8019], ["Sr", 0.0253, 0.1343, 0.799], ["O", 0.2685, 0.0413, 0.3986], ["Sr", 0.531, 0.265, 0.0643], ["Sr", 0.744, 0.4388, 0.8877], ["Sr", 0.5187, 0.7811, 0.5843], ["Si", 0.3053, 0.0732, 0.6985], ["Si", 0.7075, 0.4257, 0.1808], ["O", 0.0763, 0.9286, 0.5986], ["O", 0.3172, 0.7593, 0.8971], ["O", 0.0607, 0.9362, 0.8304], ["O", 0.8556, 0.6487, 0.1433], ["Si", 0.7544, 0.1449, 0.8525], ["O", 0.7092, 0.9509, 0.0671], ["O", 0.6458, 0.8943, 0.4555], ["Sr", 0.5163, 0.5171, 0.4252], ["Si", 0.3724, 0.9948, 0.4714], ["O", 0.2622, 0.7369, 0.1089], ["O", 0.2672, 0.0042, 0.0446], ["O", 0.9448, 0.7965, 0.7033], ["Si", 0.3694, 0.7342, 0.0301], ["Si", 0.6909, 0.7832, 0.3958], ["O", 0.2495, 0.2987, 0.3482], ["Si", 0.8095, 0.9403, 0.98], ["O", 0.4235, 0.6103, 0.0175], ["O", 0.9376, 0.5009, 0.4996], ["Si", 0.0166, 0.4984, 0.6108], ["O", 0.9542, 0.2263, 0.4031], ["O", 0.8252, 0.1784, 0.7415], ["O", 0.1397, 0.5609, 0.5837], ["O", 0.1128, 0.6758, 0.9107], ["Sr", 0.1263, 0.8636, 0.0167], ["Sr", 0.2958, 0.1391, 0.2071], ["O", 0.6846, 0.2951, 0.1928], ["Sr", 0.8375, 0.9031, 0.2315], ["O", 0.3426, 0.6464, 0.58], ["O", 0.4075, 0.1603, 0.6972], ["Sr", 0.0659, 0.3619, 0.299], ["O", 0.9545, 0.5632, 0.7127], ["Sr", 0.4795, 0.6117, 0.8216], ["Si", 0.0584, 0.8654, 0.717], ["O", 0.8281, 0.7774, 0.406], ["O", 0.6742, 0.5052, 0.2832], ["O", 0.3624, 0.3352, 0.1604], ["O", 0.3957, 0.8668, 0.4338], ["O", 0.85, 0.4297, 0.1699], ["Sr", 0.217, 0.7906, 0.5203], ["O", 0.9193, 0.8865, 0.037], ["Si", 0.2678, 0.5496, 0.6353], ["Si", 0.9227, 0.5367, 0.1079], ["O", 0.555, 0.3317, 0.5863], ["Si", 0.1243, 0.2738, 0.0055], ["O", 0.3997, 0.1601, 0.9516], ["Si", 0.3551, 0.3693, 0.2911], ["O", 0.1732, 0.78, 0.7239], ["O", 0.0424, 0.522, 0.1688], ["O", 0.3313, 0.9728, 0.6054], ["O", 0.4944, 0.0928, 0.1869], ["Sr", 0.853, 0.3042, 0.5818], ["O", 0.2022, 0.3796, 0.9712], ["O", 0.4701, 0.8162, 0.0664], ["Sr", 0.3619, 0.2687, 0.5241], ["O", 0.6452, 0.6717, 0.4566], ["O", 0.5476, 0.8108, 0.8194], ["O", 0.1075, 0.2427, 0.1349], ["O", 0.934, 0.0085, 0.4094], ["Sr", 0.602, 0.1329, 0.6299], ["O", 0.7053, 0.7993, 0.6726], ["O", 0.7045, 0.656, 0.8444], ["Si", 0.8647, 0.1229, 0.3858], ["O", 0.6618, 0.7869, 0.2628], ["O", 0.562, 0.5539, 0.6353], ["Si", 0.5912, 0.4267, 0.6753], ["O", 0.728, 0.4241, 0.6849], ["O", 0.7274, 0.2445, 0.94], ["O", 0.9148, 0.5208, 0.9746], ["Sr", 0.8418, 0.9113, 0.5636], ["O", 0.8442, 0.0634, 0.9268], ["Sr", 0.7748, 0.6157, 0.6249], ["Sr", 0.6052, 0.1744, 0.3321], ["O", 0.1942, 0.1413, 0.6649]]}, "structure_after_r2scan": {"lattice_angstrom": [[11.82, -0.042, 0.179], [-0.042, 12.351, -0.129], [0.179, -0.129, 11.8]], "sites_fractional": [["O", 0.2669, 0.5923, 0.7695], ["O", 0.3157, 0.4969, 0.3094], ["Si", 0.6755, 0.7822, 0.8069], ["O", 0.2928, 0.0177, 0.8217], ["O", 0.6467, 0.469, 0.0628], ["Sr", 0.6303, 0.6667, 0.1026], ["O", 0.0015, 0.2854, 0.9326], ["Sr", 0.3591, 0.3162, 0.8201], ["O", 0.4624, 0.3439, 0.3637], ["Sr", 0.5182, 0.9735, 0.9567], ["O", 0.7592, 0.1517, 0.4789], ["Sr", 0.9096, 0.7049, 0.8922], ["O", 0.3208, 0.4334, 0.638], ["Sr", 0.8522, 0.5951, 0.3303], ["O", 0.8107, 0.1096, 0.2603], ["Sr", 0.0989, 0.0903, 0.4865], ["O", 0.0475, 0.3765, 0.6335], ["Sr", 0.2504, 0.5272, 0.1173], ["Sr", 0.8623, 0.2243, 0.101], ["O", 0.1781, 0.1706, 0.9346], ["O", 0.473, 0.0814, 0.4626], ["O", 0.6413, 0.0704, 0.8208], ["Sr", 0.0722, 0.4625, 0.8361], ["Si", 0.2173, 0.7063, 0.8278], ["Sr", 0.5207, 0.9224, 0.2485], ["Si", 0.285, 0.0872, 0.9426], ["O", 0.761, 0.8579, 0.8841], ["O", 0.5421, 0.4072, 0.808], ["Sr", 0.0232, 0.119, 0.8057], ["O", 0.2664, 0.0358, 0.392], ["Sr", 0.5347, 0.2631, 0.0615], ["Sr", 0.7515, 0.4276, 0.8884], ["Sr", 0.5156, 0.801, 0.5923], ["Si", 0.3017, 0.0732, 0.6965], ["Si", 0.7027, 0.4317, 0.1791], ["O", 0.0773, 0.9222, 0.5985], ["O", 0.3176, 0.7624, 0.9031], ["O", 0.063, 0.9298, 0.8346], ["O", 0.8559, 0.6469, 0.1277], ["Si", 0.7527, 0.1374, 0.8542], ["O", 0.6991, 0.9503, 0.0775], ["O", 0.655, 0.8979, 0.4611], ["Sr", 0.5029, 0.5312, 0.4316], ["Si", 0.3712, 0.9941, 0.4643], ["O", 0.2536, 0.7359, 0.1168], ["O", 0.2638, 0.0072, 0.0455], ["O", 0.9508, 0.7871, 0.7084], ["Si", 0.3661, 0.7366, 0.0378], ["Si", 0.6933, 0.7834, 0.4029], ["O", 0.2479, 0.2921, 0.3523], ["Si", 0.8029, 0.9396, 0.9874], ["O", 0.423, 0.6168, 0.0223], ["O", 0.9505, 0.5002, 0.4793], ["Si", 0.0228, 0.4995, 0.5956], ["O", 0.9569, 0.2213, 0.4008], ["O", 0.8289, 0.1666, 0.7408], ["O", 0.1481, 0.5658, 0.5771], ["O", 0.1111, 0.6789, 0.9082], ["Sr", 0.1256, 0.8635, 0.0222], ["Sr", 0.2967, 0.1416, 0.206], ["O", 0.6838, 0.3045, 0.1958], ["Sr", 0.8374, 0.9092, 0.2401], ["O", 0.3537, 0.6466, 0.5688], ["O", 0.4039, 0.1598, 0.6956], ["Sr", 0.0666, 0.3704, 0.3136], ["O", 0.9532, 0.5569, 0.7012], ["Sr", 0.4852, 0.6042, 0.8231], ["Si", 0.0635, 0.859, 0.7188], ["O", 0.8325, 0.7723, 0.4129], ["O", 0.67, 0.515, 0.2817], ["O", 0.362, 0.3357, 0.1605], ["O", 0.3997, 0.8697, 0.4268], ["O", 0.8463, 0.4348, 0.1613], ["Sr", 0.2203, 0.784, 0.5086], ["O", 0.9143, 0.8895, 0.0431], ["Si", 0.2763, 0.5543, 0.6293], ["Si", 0.925, 0.5352, 0.1], ["O", 0.5593, 0.3153, 0.5939], ["Si", 0.1187, 0.2798, 0.0015], ["O", 0.3976, 0.1598, 0.9522], ["Si", 0.349, 0.3702, 0.2936], ["O", 0.1833, 0.7814, 0.7207], ["O", 0.0395, 0.5254, 0.1713], ["O", 0.332, 0.9745, 0.6022], ["O", 0.4968, 0.1034, 0.1846], ["Sr", 0.8603, 0.299, 0.5848], ["O", 0.2028, 0.3796, 0.965], ["O", 0.4659, 0.8186, 0.0767], ["Sr", 0.3597, 0.2697, 0.5269], ["O", 0.6353, 0.6812, 0.4657], ["O", 0.5426, 0.808, 0.8204], ["O", 0.0932, 0.2567, 0.1337], ["O", 0.9252, 0.0106, 0.4117], ["Sr", 0.6025, 0.1243, 0.6267], ["O", 0.7086, 0.794, 0.6747], ["O", 0.7001, 0.6573, 0.8476], ["Si", 0.8614, 0.1244, 0.3858], ["O", 0.6688, 0.7841, 0.2675], ["O", 0.5662, 0.5358, 0.6335], ["Si", 0.5959, 0.4148, 0.6764], ["O", 0.7346, 0.4179, 0.6852], ["O", 0.7267, 0.2387, 0.9408], ["O", 0.9248, 0.5155, 0.9647], ["Sr", 0.8511, 0.9029, 0.572], ["O", 0.8388, 0.0582, 0.931], ["Sr", 0.7707, 0.6106, 0.6239], ["Sr", 0.6029, 0.1917, 0.3363], ["O", 0.1884, 0.1369, 0.6646]]}, "run_times": ["r²SCAN and HSE06 on the channel's crystal in our DFT code (4 atoms): 11 s on 16 vCPUs (Intel Xeon).", "melt, quench and vibrations of the glass with PET-MAD, 6 runs (108 atoms): 1,565 to 3,192 s each on 4 vCPUs (AMD EPYC).", "r²SCAN relaxation of the glass in our DFT code, 6 runs (108 atoms): 127 to 496 s each on 16 vCPUs (AMD EPYC, Intel Xeon).", "levels of the glass in our DFT code, once with HSE06 and twice with dielectric-dependent PBE0, 6 runs (108 atoms): 203 to 370 s each on 16 vCPUs (AMD EPYC, Intel Xeon).", "melt and quench of the insulator on the channel with PET-MAD, 10 runs (290 atoms): 1,551 to 13,207 s each on 16 vCPUs (AMD EPYC).", "r²SCAN relaxation of the stack in our DFT code, 10 runs (380 atoms): 434 to 940 s each on 16 vCPUs (AMD EPYC, Intel Xeon)."]}